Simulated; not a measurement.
{"formula": "BaMnSe2", "space_group": "P2_1/c", "property": "electric field gradients and quadrupole couplings", "method": {"name": "r²SCAN+rVV10", "program": "dft", "known_error": "In our tests on 74 crystals, none a known magnet or with a U, 83 quadrupole couplings lay typically 10% from the measured ones, but small ones can be far off, and in four salts with nearly degenerate d orbitals Fe's Mössbauer splittings were mostly 1.6 to 3 times too large."}, "notes": ["The gradients are for atoms at rest. Vzz is the tensor's principal value of largest size. A coupling is the size of eQVzz/h, for the isotope's tabulated quadrupole moment Q (Stone, IAEA, INDC(NDS)-0833, 2021). A site's number counts its element's sites in the structure's order.", "The gradients are those of the magnetic state, whose order, uneven filling of the orbitals or slight distortion can give a site a gradient or an asymmetry that the structure's symmetry forbids. Where it makes a site's atoms differ, the largest is given. An NQR line leaves out the hyperfine field of that order, which would split it.", "The remaining notes are on the crystal's structure and ground state.", "Without a U, the gap in r²SCAN+rVV10 of a compound with moments on an open d shell can be several times too narrow.", "r²SCAN+rVV10 can choose the wrong magnetic order, or give one to a crystal that really has none."], "caution": "Some of these results are doubtful; see the notes after them.", "values": {"sites": {"Ba": {"Vzz_1e21_V_per_m2": 4.21, "asymmetry": 0.74, "isotope": "137Ba", "quadrupole_coupling_size_MHz": 24.0, "highest_NQR_line_MHz": 13.0}, "Mn": {"Vzz_1e21_V_per_m2": 2.0, "asymmetry": 0.95, "Vzz_axis": "at 88° to its shortest bond (to Se)", "isotope": "55Mn", "quadrupole_coupling_size_MHz": 15.9, "highest_NQR_line_MHz": 4.25}, "Se1": {"Vzz_1e21_V_per_m2": -5.32, "asymmetry": 0.9}, "Se2": {"Vzz_1e21_V_per_m2": 10.1, "asymmetry": 0.46}}}, "structure": {"cell": {"a": 7.527, "b": 8.22, "c": 7.559, "beta": 98.24}, "sites": [["Ba", "4e", 0.1866, 0.0783, 0.3025], ["Mn", "4e", 0.338, 0.674, 0.2777], ["Se", "4e", 0.125, 0.7287, 0.5037], ["Se", "4e", 0.4177, 0.1122, 0.7152]], "relaxed_in": "r²SCAN+rVV10", "starting_structure": "a calculated one from the Alexandria database"}, "ground_state": {"method": "r²SCAN+rVV10", "program": "dft", "energy_above_hull_meV_per_atom": 41, "magnetic_order": "antiferromagnetic"}, "notes_on_the_results": {"notes": ["By Löwdin's projections, Mn's d orbitals hold 5.39 electrons, and dxy + dx²−y² − (dxz + dyz)/2 − dz² is +0.02, with z along the axis of Vzz. These counts move charge from anions to cations, so they compare only between sites with like neighbours, and to about 0.03 electron. A positive imbalance makes Vzz more positive, but uneven p orbitals, which aren't counted, often outweigh it.", "Where the asymmetry is near 1, Vzz's sign and axis say little."]}, "run_times": {"this_property": ["r²SCAN+rVV10 single point with electric field gradients (16 atoms, 90 k-points, spin-polarised): 59 s on 16 vCPUs (AMD EPYC).", "r²SCAN+rVV10 single point (16 atoms, 90 k-points, spin-polarised): 77 s on 16 vCPUs (AMD EPYC).", "Together these used 36 vCPU-minutes."]}}